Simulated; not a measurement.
{"formula": "Hf3CrB7", "space_group": "Cmcm", "property": "relaxed structure and formation energy", "method": {"name": "r²SCAN", "program": "dft", "known_error": "On magnetic metals in our tests, it missed measured formation enthalpies by 0.08 eV per atom and volumes by 2% on average. Its competing phases and elements may have used any of our builds. Put on one zero, their energies agreed within 0.13 meV per atom in nine of ten, but about one magnetic run in fifty ended in another state."}, "notes": ["A learned potential took the relaxation's first steps, and DFT finished it. No distortion of lower symmetry was looked for, except any that an order of spins or orbitals brings, so the crystal may be unstable against one.", "The values with spin–orbit coupling rest on a further run, with no atom moved and the spins started along c. All the others leave it out.", "The hull is built from a list of measured and predicted phases of these elements, in the same method. Most of those were relaxed by a learned potential and then loosely by DFT, which in a few left the potential's cell as it was.", "In our tests the cohesive energies of 22 transition metals missed by 0.4 eV per atom on average, and a compound carries its elements' errors in proportion.", "The states at the Fermi level are averaged over about 0.1 eV.", "A label such as Hf1 counts that element's sites, in the structure's order.", "Our list of phases has no other structure of this formula, so none was compared.", "r²SCAN puts the magnetic metals Cr, Fe and Co too low in energy beside many of their compounds, so one that has been made can seem unstable, most of all where that element is among its competing phases. In our tests, the formation energies of CoSb, Co₂P, Zr₂Co, HfCo₂, FeGe, FeSi and Cr₃Si lay about 0.1 to 0.2 eV per atom above measured ones, but those of Pt's alloys with Cr or Fe (CrPt₃, FePt, FePt₃ and Fe₃Pt) lay about as far below.", "r²SCAN can give a metal moments that are too large, or that the real one lacks, and can choose the wrong order."], "values": {"formation_energy_eV_per_atom": -0.899, "energy_above_hull_meV_per_atom": 53, "cohesive_energy_eV_per_atom": 6.89, "band_gap_eV": 0.0, "states_at_fermi_level_per_eV_per_atom": 0.15, "unenhanced_sommerfeld_coefficient_mJ_per_K2_per_mol_of_atoms": 0.36, "density_g_per_cm3": 10.22, "volume_Å3_per_atom": 9.79, "magnetic_order": "antiferromagnetic", "kind_of_order_is_decided_in_this_method": true, "net_moment_μB_per_formula_unit": 0.0, "formation_energy_with_spin_orbit_eV_per_atom": -0.899, "band_gap_with_spin_orbit_eV": 0.0, "states_at_fermi_level_with_spin_orbit_per_eV_per_atom": 0.15, "dimensions_of_bonding": 3, "is_polar": false, "nearest_neighbours_Å": {"B–B": 1.74, "Cr–B": 2.2, "Hf–B": 2.47}, "neighbours": {"Hf1": "11 B (10 at 2.51 to 2.56 and 1 at 2.88 Å), 1 Cr at 2.94 Å and 8 Hf (4 at 3.22, 2 at 3.26 and 2 at 3.43 Å)", "Hf2": "11 B at 2.47 to 2.53 Å, 2 Cr at 2.86 and 2.88 Å and 7 Hf at 3.22 to 3.49 Å", "Cr": "10 B (4 at 2.20, 4 at 2.23 and 2 at 2.26 Å) and 5 Hf (2 at 2.86, 2 at 2.88 and 1 at 2.94 Å)", "B1": "2 B at 1.78 Å (104° apart), 2 Cr at 2.26 Å and 5 Hf (4 at 2.50 and 1 at 2.88 Å)", "B2": "3 B (1 at 1.76 and 2 at 1.86 Å) and 6 Hf at 2.47 to 2.56 Å", "B3 and B4": "3 B at 1.74 to 1.79 Å, 2 Cr at 2.20 to 2.23 Å and 4 Hf at 2.47 to 2.51 Å"}, "shortest_distances_of_other_pairs_Å": {"Cr–Cr": 3.26}, "lowest_mixture_of_other_formulas": [{"formula": "HfB2", "space_group": "P6/mmm", "share_of_atoms": 0.818, "formation_energy_eV_per_atom": -1.07, "structure_is_from": "the Materials Project"}, {"formula": "CrB", "space_group": "I4_1/amd", "share_of_atoms": 0.182, "formation_energy_eV_per_atom": -0.424, "structure_is_from": "the Materials Project"}], "energy_above_that_mixture_meV_per_atom": 53}, "structure": {"cell": {"a": 3.26, "b": 14.777, "c": 8.944}, "sites": [["Hf", "4c", 0, 0.2471, 0.25], ["Hf", "8f", 0, 0.1069, 0.555], ["Cr", "4c", 0, 0.0479, 0.25], ["B", "4c", 0, 0.4422, 0.25], ["B", "8f", 0, 0.2732, 0.5322], ["B", "8f", 0, 0.3675, 0.6518], ["B", "8f", 0, 0.4835, 0.5933]], "relaxed_in": "r²SCAN", "before_relaxation": {"source": "a calculated one from the Alexandria database", "space_group": "Cmcm", "cell": {"a": 3.266, "b": 14.817, "c": 8.972}, "sites": [["Hf", "4c", 0, 0.2467, 0.25], ["Hf", "8f", 0, 0.1071, 0.5546], ["Cr", "4c", 0, 0.0476, 0.25], ["B", "4c", 0, 0.4425, 0.25], ["B", "8f", 0, 0.2729, 0.5324], ["B", "8f", 0, 0.3675, 0.652], ["B", "8f", 0, 0.4834, 0.5936]]}}, "notes_on_the_results": {"notes": ["The formation energy is relative to hcp Hf, antiferromagnetic bcc Cr and α-rhombohedral B."]}, "run_times": {"relaxation_and_ground_state": ["The learned potential PET-OMat, first guess at the structure, which DFT may not use (22 atoms): 15 s on 4 vCPUs (AMD EPYC).", "r²SCAN single point (22 atoms, 81 k-points, spin-polarised): 88 s on 4 vCPUs (Intel Xeon).", "r²SCAN single point, 20 runs: from 6 s (22 atoms, 240 k-points, light settings) to 6.1 min (88 atoms, 72 k-points, spin-polarised, light settings) on 16 vCPUs, summing to 24 min.", "r²SCAN relaxation, 2 runs (240 k-points, spin-polarised, 5 steps): 2.0 min (44 atoms) and 2.0 min (22 atoms) on 16 vCPUs (Intel Xeon).", "r²SCAN single point, 3 runs (44 atoms, spin-polarised, light settings): from 77 s (120 k-points) to 4.2 min (162 k-points) on 16 vCPUs, summing to 7.9 min.", "r²SCAN single point with band energies (44 atoms, 240 k-points, bands at 124 k-points, spin-polarised): 1.8 min on 16 vCPUs (Intel Xeon).", "r²SCAN single point with density of states (44 atoms, 40 k-points, 320-point k-mesh for the density of states, spin-polarised): 78 s on 16 vCPUs (Intel Xeon).", "r²SCAN+SOC single point with density of states (44 atoms, 40 k-points, 320-point k-mesh for the density of states): 4.9 min on 16 vCPUs (Intel Xeon).", "Together these used 12 vCPU-hours."]}}